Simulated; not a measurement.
{"formula": "PaHfSe4", "space_group": "C2/m", "property": "effective masses", "method": {"name": "r²SCAN+rVV10 without spin–orbit coupling or phonons, as the bare bands' conductivity masses, averaged over each edge's carriers at 300 K", "program": "The DFT code and BoltzTraP2 26.3.1", "known_error": "We have no test on magnets or on bands as narrow as its holes', whose masses depend strongly on the functional, and whose real carriers often hop as small polarons."}, "notes": ["The layers lie in the bc plane.", "A carrier's mass is the harmonic mean over directions.", "The distance to the next band is the least at one k-point, among the states within 0.1 eV of the edge.", "The moments are held in their order, which a real crystal may have lost at 300 K. Another order, even of nearly the same energy, can halve or double a heavy mass.", "Values are capped at 50 mₑ. A heavier mass is only rough, and the interpolation's noise can make it far too light.", "In reality an actinide's 5f bands are much changed by spin–orbit coupling and by correlation, which are left out, so the figures for any edge that is made of them are only a rough guide.", "The remaining notes are on the crystal's structure and ground state.", "Few compounds of Pa have been made, so a missing competing phase is likelier than usual.", "A partly filled 5f shell has several states in r²SCAN, and a calculation can end in one that is up to 0.1 eV per atom above the lowest, with another gap and another ranking of the magnetic orders.", "r²SCAN puts the filled 5f levels of protactinium too high and the empty ones too low, so the real gap may be much wider than r²SCAN's.", "The ground state's two gaps alone don't show whether spin–orbit coupling has inverted the bands.", "With spin–orbit coupling a gap in r²SCAN+rVV10 is usually too narrow, unless the bands are inverted, so it needn't be nearer the real one than the gap without.", "r²SCAN+rVV10 can choose the wrong magnetic order, or give one to a crystal that really has none."], "caution": "Some of these results are doubtful; see the notes after them.", "values": {"electron_mass_mₑ": 0.99, "electron_masses_by_direction_mₑ": {"along b": 0.63, "along c": 0.72, "normal to the bc plane": 19}, "electron_mass_within_layers_mₑ": 0.67, "electron_density_of_states_mass_mₑ": 2.3, "effective_density_of_conduction_states_at_300_K_per_cm3": 8.7e+19, "distance_to_the_next_conduction_band_of_its_spin_eV": 0.12, "hole_mass_mₑ": 27, "hole_masses_by_direction_mₑ": {"along c": 16, "along b": 26, "normal to the bc plane": "over 50"}, "hole_mass_within_layers_mₑ": 19, "hole_density_of_states_mass_mₑ": 18, "effective_density_of_valence_states_at_300_K_per_cm3": 1.9e+21, "distance_to_the_next_valence_band_of_its_spin_eV": 1.3}, "structure": {"cell": {"a": 14.139, "b": 3.963, "c": 6.921, "beta": 118.63}, "sites": [["Pa", "2a", 0, 0, 0], ["Hf", "2d", 0, 0.5, 0.5], ["Se", "4i", 0.1223, 0, 0.7713], ["Se", "4i", 0.3734, 0, 0.6872]], "relaxed_in": "r²SCAN+rVV10", "starting_structure": "a calculated one from the Alexandria database"}, "ground_state": {"method": "r²SCAN+rVV10", "program": "dft", "energy_above_hull_meV_per_atom": 80, "magnetic_order": "antiferromagnetic"}, "notes_on_the_results": {"notes": ["Spin–orbit coupling, which is left out, takes much of r²SCAN+rVV10's gap, so the real masses may be far from these, and even several times lighter.", "Holes: 15.6 mₑ along c, 25.6 along b and 150 normal to the bc plane, with a harmonic mean of 27.3. Within the layers the mass runs from 15.6 mₑ along c to 25.6 along b, with a harmonic mean of 19.4. Their density-of-states mass, with all bands and valleys, is 18.0 mₑ. At the edge's own wavevector, the next band of its spin lies 1.34 eV lower. Among the states within 0.1 eV of the edge, that vertical distance falls to about 1.30 eV.", "The gap of these bands, 0.29 eV, is well under HSE06's, 1.48, so their edges may be other states than the real ones, or have other shapes.", "The magnetic cell is twice as large as the crystal's primitive cell. That folds the bands, so the next band can be the same one, brought from another wavevector.", "The remaining notes are on the crystal's structure and ground state.", "The ground state's moments on protactinium are the spins alone, without the orbital moments that spin–orbit coupling brings. The real moments on protactinium, and their order, may be quite different, or they may vanish.", "Against the structure on which the magnetic orders were first compared, the lowest one's relaxation strains the crystal by up to 2.1%."]}, "run_times": {"this_property": ["r²SCAN+rVV10 single point with band energies, 5 runs (12 atoms, 144 k-points, spin-polarised): from 73 s (bands at 92 k-points) to 2.5 min (bands at 320 k-points) on 16 vCPUs (Intel Xeon), summing to 9.8 min.", "BoltzTraP2, band interpolation and Boltzmann transport (12 atoms, 8 bands, 621 irreducible k-points): 11 s on 4 vCPUs (AMD EPYC).", "Together these used 2.6 vCPU-hours."]}}